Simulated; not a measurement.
{"formula": "WO(PO4)", "space_group": "C2/c", "property": "band gap", "method": {"name": "HSE06, without phonons or spin–orbit coupling", "program": "dft", "known_error": "In our one test on a magnet of a 4d or 5d metal HSE06's gap was about 2 eV wider than the measured one, and in 44 magnetic insulators of 3d metals it missed by 0.7 eV on average."}, "notes": ["Whether the gap is direct is judged in the zone of the magnetic cell, which is twice as large as the crystal's primitive cell and folds its bands.", "Spin–orbit coupling, which is left out, may change this gap.", "An atomic sphere holds only a third to three quarters of a 4d or 5d ion's spin.", "The remaining notes are on the crystal's structure and ground state.", "The gap in r²SCAN+U may be too narrow, but a U on Mo or W can also open a gap in a crystal that is really a metal.", "The magnetic orders were compared without spin–orbit coupling, which is strong on W, and can change which is lowest.", "r²SCAN+U can choose the wrong magnetic order, or give one to a crystal that really has none.", "A U can give moments to a compound with one d electron that really has none, as it does the metal SrVO₃, and VO₂, whose ions really pair."], "caution": "Some of these results are doubtful; see the notes after them.", "values": {"band_gap_eV": 0.99, "gap_type": "indirect", "least_direct_gap_eV": 1.18, "band_gap_with_spin_orbit_eV": null, "sizes_of_the_largest_moments_within_atomic_spheres_μB": {"W": 0.43}}, "structure": {"cell": {"a": 7.436, "b": 7.293, "c": 7.34, "beta": 120.05}, "sites": [["W", "4a", 0, 0, 0], ["P", "4e", 0, 0.3836, 0.25], ["O", "4e", 0, 0.9372, 0.25], ["O", "8f", -0.0076, 0.2613, 0.0761], ["O", "8f", 0.1897, 0.5095, 0.3415]], "relaxed_in": "r²SCAN+U (U = 3 eV on W)", "starting_structure": "a calculated one from the Alexandria database"}, "ground_state": {"method": "r²SCAN+U", "program": "dft", "energy_above_hull_meV_per_atom": 15, "band_gap_eV": 1.11, "band_gap_with_spin_orbit_eV": 1.11, "magnetic_order": "antiferromagnetic"}, "notes_on_the_results": {"notes": ["HSE06 can hold up moments and open a false gap in a compound of a 4d or 5d metal that is really a metal, as many ruthenates and molybdates are.", "HSE06 with spin–orbit coupling isn't set up here for magnets. The change that the coupling makes in r²SCAN+U would leave a gap of 0.99 eV, but what it does to this partly filled shell there needn't hold in HSE06.", "The remaining notes are on the crystal's structure and ground state.", "The crystal lies 15 meV per atom above another structure of this formula, one from the Materials Project in space group P2_12_12_1."]}, "run_times": {"this_property": ["HSE06 single point with band energies, 2 runs (28 atoms, 3×3×3 k-mesh, bands at 8 k-points, spin-polarised): 77 s to 1.7 min each on 16 vCPUs (AMD EPYC).", "PBEsol+U single point, 2 runs (28 atoms, 8 k-points, spin-polarised): 10 to 16 s each on 4 vCPUs (AMD EPYC).", "PBEsol+U search for the lowest filling of the orbitals (28 atoms, 8 k-points, spin-polarised, light settings): 66 s on 4 vCPUs (AMD EPYC).", "Together these used 54 vCPU-minutes."]}}